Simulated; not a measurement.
{"formula": "Ba3SrNb2O9", "space_group": "P-3m1", "property": "vacancy", "of": {"defect": "Nb vacancy", "charge": 0}, "method": {"name": "r²SCAN supercell, relaxed in a fixed cell", "program": "dft", "known_error": "In 25 pure metals the vacancy's energy was 0.3 eV from the measured one on average and up to 1.1 eV off, and five vacancies other than O's in compounds with a gap were 0.2 to 1.1 eV too low; no alloy or metallic compound was checked, and of magnetic compounds only two oxides, whose O vacancies were 0.3 and 0.9 eV too high."}, "notes": ["Those differ slightly, which adds to the error of any difference between the runs, and can by itself fail a check.", "Only the neutral defect was calculated, though in a crystal with a gap a charged one may cost less.", "The remaining notes are on the crystal's structure and ground state.", "A real form can lie above another if it is made at high pressure or temperature. DFT can also misrank two forms, as r²SCAN puts rutile above anatase, and hcp Co above bcc.", "In a wide-gap oxide of Ti, V, Nb, Ta, Mo or W, the gap in r²SCAN is typically 0 to 15% below the measured edge of absorption, by our tests."], "structure": {"cell": {"a": 5.958, "c": 7.643}, "sites": [["Ba", "1a", 0, 0, 0], ["Ba", "2d", "1/3", "2/3", 0.2972], ["Sr", "1b", 0, 0, 0.5], ["Nb", "2d", "1/3", "2/3", 0.8322], ["O", "3e", 0.5, 0, 0], ["O", "6i", 0.1771, 0.8229, 0.7023]], "relaxed_in": "r²SCAN", "starting_structure": "a calculated one from the Materials Project"}, "values": {"formation_energy_with_its_atom_put_in_its_element_eV": null, "element_as": null, "change_of_net_moment_muB": null}, "ground_state": {"method": "r²SCAN", "program": "dft", "energy_above_hull_meV_per_atom": 8, "magnetic_order": "none"}, "notes_on_the_results": {"notes": ["Its energy isn't settled. Of the 51 atoms over 5.1 Å away, it moves 2 by more than the 0.5 Å that is allowed. The largest such move is O's 0.74 Å, so the supercell may be too small for it, or the crystal unstable. The crystal itself has a lower form, into which the defect lets it relax. With the atom put back, the supercell of 90 atoms relaxes to 7 meV per atom under the crystal, or 0.60 eV in all. There O has moved furthest, by 0.45 Å, and to within 0.1 Å the space group is C2/c. In a supercell of 90 atoms that repeats every 10.3 Å, the calculation gave 13.44 eV for the vacancy, against bcc Nb (space group Im-3m). The vacancy is set against the supercell relaxed without it, which lies 0.60 eV under the undistorted crystal. The cell's net moment changed by 1.00 μB. A lone vacancy's energy in this crystal may be very different, so nothing here counts as a value. A learned potential (PET-OMat) finds the crystal itself ready to distort, as DFT does, so DFT started from the undistorted crystal. There was no general search for other minima, and one may be lower. Five further starting structures for DFT had a new bond or two between the vacancy's anions. One of those gave the lowest form. Its lead over the other forms may include the crystal's own gain.", "The remaining notes are on the crystal's structure and ground state.", "The crystal lies 8 meV per atom above another structure of this formula, a measured one (COD 2020161) in space group P6_3/m."]}, "run_times": {"this_property": ["The learned potential PET-OMat, relaxations of a supercell with a vacancy (89 atoms, 1 defect position): 2.2 min on 16 vCPUs (Intel Xeon).", "r²SCAN relaxation in a fixed cell, 13 runs (2×2×2 k-mesh): from 60 s (89 atoms, spin-polarised, 6 steps) to 6.4 min (89 atoms, spin-polarised, 14 steps) on 16 vCPUs, summing to 40 min.", "r²SCAN single point, 13 runs: from 34 s (89 atoms, 2×2×2 k-mesh, spin-polarised) to 2.7 min (89 atoms, 18 k-points, spin-polarised) on 16 vCPUs, summing to 17 min.", "r²SCAN single point, 2 runs (15 atoms): 8 s (48 k-points) and 11 s (108 k-points) on 4 vCPUs (AMD EPYC).", "r²SCAN single point, 2 runs (89 atoms, 2×2×2 k-mesh, spin-polarised): 3.9 to 4.3 min each on 16 vCPUs (AMD EPYC).", "Together these used 18 vCPU-hours.", "Its runs, timed or not, include those on the perfect crystal, but not any shared ones behind its element's energy."]}}